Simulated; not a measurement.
{"material": "Os(0001) on W₂C(111) (ζ-Fe₂N structure)", "family": "metal films on conducting carbides and nitrides", "design": {"metal": "Os(0001)", "substrate": "W2C(111)"}, "interface": "Os(0001) on W₂C(111) (ζ-Fe₂N structure)", "metal_structure": "hcp", "model": "A clean film on a clean face, at 0 K. It is strained to a common cell with at least six of its atoms to a layer, and never to a smaller one or a multiple of that, even where the two lattices match, so it usually meets the face at many different sites. The work of adhesion is the work to part them, or twice the metal's surface energy if that is less. The contact angle follows from it by the Young–Dupré equation.", "method": "r²SCAN+rVV10 with PAW at 450 eV, in the DFT code. The learned potential PET-MAD searched for the face's reconstruction and the film's placing, and DFT relaxed the lowest that it found, with the ceramic's lower half held and the film's outer layers rigid. There is no dipole correction. Each material's crystal and surface energy, and an insulator's band edges, were calculated once beforehand, and aren't among this design's timed runs.", "check_against_measurements": {"summary": "The work of adhesion was compared with published wetting, mostly read at second hand (Samsonov 1980, Xiao 1996, Nicholas 1998, Frage 2002, and others). Nearly all is of liquid drops, whose works were divided by 0.78, the median ratio of the liquids' measured tensions to the calculated surface energies. Only six pairs on these crystals were scored, too few for a verdict. Changes between Ag, Cu, Co and Ni on TiN were 0.89 J/m² off, against 1.68 for predicting none. The one change of substrate was 2.7 J/m² off, against a single doubtful angle for Co on ZrN, so the least change is supported only for a change of metal. On TiN and TiC, Ag, Cu, Co and Sn came out 0.5 to 1.2 J/m² too high. Pairs that reacted in the laboratory or were disputed were left out, though some are allowed here, such as Co on TiC. The angle was not scored, and the height is unchecked. Those six are all on the rock salt structure. Two that were found later, Cu on Mo₂C and Ag on Ti₂SnC, were missed by 0.1 and 0.2 J/m². The second was calculated to wet fully, so its value is just twice silver's surface energy. The other structures are unchecked, as are films of Sb, Bi and compounds.", "properties": {"work of adhesion": {"bar": "missed, with an error in a change of 1.30 J/m² where at most 0.45 was allowed, on 4 independent changes where 8 were needed", "least_change_taken_as_resolved": "1.5 J/m²"}}}, "work_of_adhesion_J_per_m2": 4.29, "work_to_part_J_per_m2": 4.29, "work_to_part_before_sides_relax_J_per_m2": 5.24, "work_to_part_by_PET_MAD_J_per_m2": 3.72, "given_back_as_sides_relax_J_per_m2": {"film": 0.3, "ceramic": 0.65}, "contact_angle_degrees": 80, "metal_surface_energy_J_per_m2": 3.64, "ceramic_surface_energy_mean_of_both_faces_J_per_m2": 3.06, "first_layer_above_highest_ceramic_atom_angstrom": 1.82, "first_layer_to_nearest_ceramic_atom": {"Os–W": {"least_angstrom": 2.45, "mean_angstrom": 2.68, "film_atoms": 15, "film_atoms_near_the_least": 12, "near_means_within_angstrom": 0.35}, "Os–C": {"least_angstrom": 2.2, "mean_angstrom": 3.06, "film_atoms": 15, "film_atoms_near_the_least": 3, "near_means_within_angstrom": 0.35}}, "in_the_top_angstrom_of_a_cell_of_the_bare_face": "3 W and 3 C", "area_angstrom2": 98.1, "film_principal_strains": [0.0397, -0.0254], "angle_as_laid_between_film_shortest_in_plane_bond_and_face_shortest_repeat_degrees": 0.0, "k_mesh": [3, 2, 1], "crystals": ["W₂C is indexed in Pbcn, with a = 4.710 Å, b = 6.064 Å, c = 5.195 Å, as DFT relaxed it. It started from the Materials Project's entry mp-2034, which PET-MAD relaxed first."], "structure_relaxed_by_PET_MAD": {"cell_angstrom": [[3.849, 6.997, 0.0], [-10.176, 6.997, 0.0], [0.0, 0.0, 27.413]], "elements": ["W", "W", "W", "W", "C", "C", "C", "C", "W", "W", "W", "W", "C", "C", "C", "C", "W", "W", "W", "W", "W", "W", "W", "W", "W", "W", "W", "W", "C", "C", "C", "C", "W", "W", "W", "W", "C", "C", "C", "C", "W", "W", "W", "W", "W", "W", "W", "W", "W", "W", "W", "W", "C", "C", "C", "C", "W", "W", "W", "W", "C", "C", "C", "C", "W", "W", "W", "W", "W", "W", "W", "W", "Os", "Os", "Os", "Os", "Os", "Os", "Os", "Os", "Os", "Os", "Os", "Os", "Os", "Os", "Os", "Os", "Os", "Os", "Os", "Os", "Os", "Os", "Os", "Os", "Os", "Os", "Os", "Os", "Os", "Os", "Os", "Os", "Os", "Os", "Os", "Os", "Os", "Os", "Os", "Os", "Os", "Os", "Os", "Os", "Os", "Os", "Os", "Os", "Os", "Os", "Os", "Os", "Os", "Os", "Os", "Os", "Os", "Os", "Os", "Os"], "positions_angstrom": [[0.336, 6.706, 5.623], [-6.677, 6.706, 5.623], [-7.534, 11.707, 5.773], [-4.371, 4.711, 5.773], [-7.973, 8.263, 5.622], [-0.96, 8.263, 5.622], [0.563, 4.571, 5.5], [-6.449, 4.571, 5.5], [-1.43, 4.457, 6.158], [-4.593, 11.454, 6.158], [0.819, 2.601, 6.373], [-2.344, 9.598, 6.373], [-6.062, 12.998, 6.308], [-2.898, 6.001, 6.308], [-4.443, 9.376, 6.342], [-1.279, 2.38, 6.342], [-6.515, 9.366, 6.717], [-3.351, 2.369, 6.717], [-4.382, 7.369, 6.924], [2.631, 7.369, 6.924], [-8.5, 7.06, 7.44], [-1.487, 7.06, 7.44], [0.806, 5.139, 7.73], [-6.206, 5.139, 7.73], [-6.546, 11.927, 8.267], [-3.382, 4.931, 8.267], [-1.152, 3.022, 8.517], [-4.316, 10.019, 8.517], [-6.398, 9.852, 8.732], [-3.234, 2.855, 8.732], [2.195, 6.405, 8.719], [-4.818, 6.405, 8.719], [-8.479, 9.723, 8.983], [-1.467, 9.723, 8.983], [-6.231, 7.821, 9.302], [0.782, 7.821, 9.302], [0.277, 4.201, 9.532], [-2.887, 11.198, 9.532], [-8.317, 7.7, 9.532], [-1.305, 7.7, 9.532], [-0.222, 0.56, 9.731], [-3.387, 7.573, 9.715], [-1.212, 5.64, 10.046], [-8.225, 5.613, 10.07], [1.771, 5.303, 10.54], [-5.257, 5.33, 10.523], [-6.282, 10.541, 10.727], [-3.065, 3.592, 10.7], [-0.182, 3.19, 11.25], [-3.328, 10.196, 11.314], [-8.132, 8.201, 11.597], [-1.061, 8.316, 11.501], [-0.077, 1.044, 11.686], [-3.221, 8.104, 11.684], [-0.061, 3.945, 13.37], [-3.109, 10.773, 13.544], [-5.332, 7.95, 11.928], [1.654, 7.933, 11.991], [-6.248, 13.031, 12.509], [-3.059, 6.1, 12.358], [-6.731, 9.37, 12.552], [0.323, 9.448, 12.498], [1.832, 5.926, 12.577], [-5.156, 5.999, 12.579], [-0.215, 5.99, 12.979], [-7.188, 5.846, 12.954], [2.01, 3.834, 13.017], [-4.914, 3.934, 13.028], [-5.206, 10.564, 13.249], [-2.102, 3.681, 13.308], [-0.038, 1.777, 13.578], [-2.678, 8.624, 13.609], [0.037, 16.712, 15.498], [-1.022, 14.244, 15.393], [1.854, 14.008, 15.383], [4.564, 14.173, 15.422], [-2.336, 11.875, 15.379], [0.388, 11.866, 15.318], [3.338, 11.776, 15.392], [6.129, 11.92, 15.481], [-0.791, 9.478, 15.435], [1.941, 9.448, 15.536], [4.973, 9.573, 15.59], [-2.598, 16.589, 15.431], [3.522, 7.195, 15.502], [-3.791, 14.215, 15.395], [-5.157, 12.001, 15.437], [-1.166, 15.784, 17.568], [-2.407, 13.461, 17.528], [0.365, 13.446, 17.536], [3.214, 13.415, 17.569], [-3.722, 11.172, 17.602], [-0.902, 11.105, 17.551], [1.868, 11.124, 17.562], [4.714, 11.149, 17.608], [1.663, 15.757, 17.543], [0.583, 8.763, 17.631], [3.443, 8.792, 17.624], [-3.906, 15.765, 17.648], [5.967, 13.481, 17.626], [-5.211, 13.482, 17.615], [-2.658, 18.132, 17.57], [0.231, 16.556, 19.757], [-1.052, 14.224, 19.757], [1.754, 14.224, 19.757], [4.558, 14.224, 19.757], [-2.334, 11.892, 19.757], [0.471, 11.892, 19.757], [3.276, 11.892, 19.757], [6.081, 11.892, 19.757], [-0.812, 9.559, 19.757], [1.993, 9.559, 19.757], [4.798, 9.559, 19.757], [-2.574, 16.556, 19.757], [3.515, 7.227, 19.757], [-3.857, 14.224, 19.757], [-5.14, 11.892, 19.757], [-1.131, 15.778, 21.913], [-2.414, 13.446, 21.913], [0.391, 13.446, 21.913], [3.196, 13.446, 21.913], [-3.697, 11.114, 21.913], [-0.892, 11.114, 21.913], [1.913, 11.114, 21.913], [4.718, 11.114, 21.913], [1.674, 15.778, 21.913], [0.63, 8.782, 21.913], [3.435, 8.782, 21.913], [-3.936, 15.778, 21.913], [6.001, 13.446, 21.913], [-5.219, 13.446, 21.913], [-2.653, 18.111, 21.913]]}, "structure_relaxed_by_DFT": {"cell_angstrom": [[3.849, 6.997, 0.0], [-10.176, 6.997, 0.0], [0.0, 0.0, 27.413]], "elements": ["W", "W", "W", "W", "C", "C", "C", "C", "W", "W", "W", "W", "C", "C", "C", "C", "W", "W", "W", "W", "W", "W", "W", "W", "W", "W", "W", "W", "C", "C", "C", "C", "W", "W", "W", "W", "C", "C", "C", "C", "W", "W", "W", "W", "W", "W", "W", "W", "W", "W", "W", "W", "C", "C", "C", "C", "W", "W", "W", "W", "C", "C", "C", "C", "W", "W", "W", "W", "W", "W", "W", "W", "Os", "Os", "Os", "Os", "Os", "Os", "Os", "Os", "Os", "Os", "Os", "Os", "Os", "Os", "Os", "Os", "Os", "Os", "Os", "Os", "Os", "Os", "Os", "Os", "Os", "Os", "Os", "Os", "Os", "Os", "Os", "Os", "Os", "Os", "Os", "Os", "Os", "Os", "Os", "Os", "Os", "Os", "Os", "Os", "Os", "Os", "Os", "Os", "Os", "Os", "Os", "Os", "Os", "Os", "Os", "Os", "Os", "Os", "Os", "Os"], "positions_angstrom": [[0.336, 6.706, 5.623], [-6.677, 6.706, 5.623], [-7.534, 11.707, 5.773], [-4.371, 4.711, 5.773], [-7.973, 8.263, 5.622], [-0.96, 8.263, 5.622], [0.563, 4.571, 5.5], [-6.449, 4.571, 5.5], [-1.43, 4.457, 6.158], [-4.593, 11.454, 6.158], [0.819, 2.601, 6.373], [-2.344, 9.598, 6.373], [-6.062, 12.998, 6.308], [-2.898, 6.001, 6.308], [-4.443, 9.376, 6.342], [-1.279, 2.38, 6.342], [-6.515, 9.366, 6.717], [-3.351, 2.369, 6.717], [-4.382, 7.369, 6.924], [2.631, 7.369, 6.924], [-8.5, 7.06, 7.44], [-1.487, 7.06, 7.44], [0.806, 5.139, 7.73], [-6.206, 5.139, 7.73], [-6.546, 11.927, 8.267], [-3.382, 4.931, 8.267], [-1.152, 3.022, 8.517], [-4.316, 10.019, 8.517], [-6.398, 9.852, 8.732], [-3.234, 2.855, 8.732], [2.195, 6.405, 8.719], [-4.818, 6.405, 8.719], [-8.479, 9.723, 8.983], [-1.467, 9.723, 8.983], [-6.231, 7.821, 9.302], [0.782, 7.821, 9.302], [0.277, 4.201, 9.532], [-2.887, 11.198, 9.532], [-8.317, 7.7, 9.532], [-1.305, 7.7, 9.532], [-0.222, 0.579, 9.722], [-3.385, 7.577, 9.703], [-1.192, 5.645, 10.086], [-8.22, 5.61, 10.108], [1.753, 5.327, 10.525], [-5.249, 5.325, 10.504], [-6.275, 10.583, 10.715], [-3.043, 3.608, 10.692], [-0.182, 3.216, 11.253], [-3.319, 10.182, 11.288], [-8.133, 8.235, 11.581], [-1.075, 8.334, 11.495], [-0.07, 1.061, 11.656], [-3.22, 8.085, 11.665], [-0.079, 3.953, 13.378], [-3.081, 10.785, 13.585], [-5.334, 7.961, 11.925], [1.656, 7.97, 11.981], [-6.276, 13.028, 12.467], [-3.073, 6.077, 12.321], [-6.72, 9.402, 12.544], [0.314, 9.462, 12.457], [1.829, 5.962, 12.572], [-5.159, 6.016, 12.558], [-0.223, 5.986, 12.919], [-7.19, 5.846, 12.938], [2.016, 3.852, 13.035], [-4.927, 3.925, 13.015], [-5.173, 10.562, 13.23], [-2.12, 3.652, 13.33], [0.016, 1.772, 13.561], [-2.712, 8.623, 13.597], [0.039, 16.768, 15.486], [-1.029, 14.302, 15.363], [1.891, 14.051, 15.338], [4.571, 14.22, 15.392], [-2.313, 11.918, 15.372], [0.403, 11.922, 15.287], [3.368, 11.827, 15.36], [6.146, 11.962, 15.478], [-0.766, 9.535, 15.419], [1.99, 9.492, 15.539], [4.998, 9.616, 15.566], [-2.592, 16.67, 15.396], [3.546, 7.236, 15.48], [-3.762, 14.262, 15.386], [-5.142, 12.049, 15.392], [-1.129, 15.825, 17.553], [-2.383, 13.501, 17.516], [0.397, 13.49, 17.507], [3.242, 13.461, 17.554], [-3.69, 11.2, 17.59], [-0.867, 11.134, 17.526], [1.911, 11.162, 17.552], [4.739, 11.18, 17.59], [1.698, 15.805, 17.542], [0.617, 8.802, 17.597], [3.477, 8.834, 17.617], [-3.885, 15.807, 17.614], [6.0, 13.519, 17.606], [-5.18, 13.52, 17.591], [-2.631, 18.178, 17.563], [0.266, 16.593, 19.695], [-1.017, 14.26, 19.695], [1.788, 14.26, 19.695], [4.593, 14.26, 19.695], [-2.3, 11.928, 19.695], [0.505, 11.928, 19.695], [3.31, 11.928, 19.695], [6.115, 11.928, 19.695], [-0.778, 9.596, 19.695], [2.027, 9.596, 19.695], [4.832, 9.596, 19.695], [-2.54, 16.593, 19.695], [3.549, 7.264, 19.695], [-3.822, 14.26, 19.695], [-5.105, 11.928, 19.695], [-1.097, 15.815, 21.85], [-2.38, 13.483, 21.85], [0.425, 13.483, 21.85], [3.23, 13.483, 21.85], [-3.663, 11.151, 21.85], [-0.858, 11.151, 21.85], [1.947, 11.151, 21.85], [4.752, 11.151, 21.85], [1.708, 15.815, 21.85], [0.664, 8.819, 21.85], [3.469, 8.819, 21.85], [-3.902, 15.815, 21.85], [6.035, 13.483, 21.85], [-5.185, 13.483, 21.85], [-2.619, 18.148, 21.85]]}, "run_times": ["search of a film's placings with PET-MAD (132 atoms): 139 s on 16 vCPUs (AMD EPYC).", "r²SCAN+rVV10 relaxation of a slab, 5 runs (60 to 132 atoms): 55 to 504 s each on 16 vCPUs (AMD EPYC)."]}